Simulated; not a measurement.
{"formula": "CuGa2AsS2", "space_group": "I-4m2", "property": "point defect", "of": {"defect": "Co on Cu's site"}, "method": {"name": "HSE06 supercell at one k-point, with the atoms held where r²SCAN left them after a search in PBEsol, and corrected for its size", "program": "VASP 6.6.1, with our DFT code for the band gap and the permittivities, our DFT code for the step to the valence-band top, and pydefect 0.10.1 for the correction", "known_error": "Twelve levels of V to Ni in five semiconductors, none an oxide or halide, lay 0.2 eV too near the valence band on average and up to 0.75. Any check of this hybrid's levels against measurement, here or in the notes, used r²SCAN's step from the supercell's highest filled level to the valence-band top. None was repeated with the hybrid's own step, which is used here. That step is calculated in our DFT code, and is taken to be the same in VASP."}, "notes": ["Charges from +4 to −4 were calculated, in a supercell of 54 atoms whose images lie 11.5 Å apart. There, at one mean-value k-point, away from Γ, VASP relaxed 50 defect structures with PBEsol, and then, with r²SCAN, the best at each charge that the defect held. A relaxation stops, often at its first step in the second functional, once it is predicted to gain under 4 meV more in the first or 8 meV in the second, and that gain is counted. One that runs out of steps may have up to 50 meV left. The size correction (after Kumagai and Oba) uses a static permittivity of 9.9 to 11.4 by axis, from our DFT code's perturbation theory with r²SCAN. That functional gives this crystal a direct gap of only 0.40 eV, so the permittivity is a rough one, from a coarse k-mesh that avoids the points of high symmetry.", "Where Co has a partly filled d or f shell, its levels are less sure, since its structures and spins come from semilocal functionals, and a hybrid too can misplace such a shell.", "Only the nearest neighbours are listed, so longer bonds may be left out.", "The remaining notes are on the crystal's structure and ground state.", "r²SCAN puts Cu's and Ag's filled d levels too high, so such a compound's gap is typically 0.6 to 1.1 eV too narrow, and can close."], "values": {"host_band_gap_eV": 1.16, "stable_charges": [1, 0], "transition_levels": [{"charges": "+1/0", "above_valence_band_eV": 1.01, "below_conduction_band_eV": 0.16}]}, "structure": {"cell": {"a": 3.841, "c": 16.24}, "sites": [["Cu", "2a", 0, 0, 0], ["Ga", "4e", 0, 0, 0.3393], ["As", "2c", 0, 0.5, 0.25], ["S", "4f", 0, 0.5, 0.5782]], "relaxed_in": "r²SCAN", "starting_structure": "a calculated one, made by putting other elements into a structure from the Materials Project or the Crystallography Open Database and relaxing it with the learned potential PET-OMat"}, "ground_state": {"method": "r²SCAN", "program": "our DFT code", "energy_above_hull_meV_per_atom": 39, "magnetic_order": "none"}, "notes_on_the_results": {"notes": ["VASP then ran HSE06 on three of the defect's structures and on the perfect cell, with the atoms held. Those are the states that were stable in r²SCAN or might become so, with any other spin that lay lowest in PBEsol but that neither of the two could hold, and the hybrid hasn't tested any other charge. The valence-band top is the perfect cell's highest level, moved by HSE06's own step from its k-point to the true top, and the gap of 1.2 eV is HSE06's by our DFT code. The step from the perfect cell's highest filled level to the valence-band top is 0.13 eV, by two HSE06 runs in our DFT code on r²SCAN's structures: the perfect supercell at its one k-point, and the crystal's own cell on a k-mesh. Having only one k-point shifts that level, usually downwards through the exact exchange, and counting the step from it cancels that error.", "As the Fermi level rises through the gap, the defect's charge goes from +1 to 0. (+1/0) lies 1.01 eV above the valence-band top and 0.16 eV below the conduction-band bottom. No negative state was found to be stable in the gap.", "Counting from the valence-band top, the study from r²SCAN's energies, in the same gap, has (+1/0) at 0.85 eV.", "At a charge of +1, with three unpaired electrons and 91% of the atoms' spin on one Co, it has 4 S at 2.30 Å, where Cu had 4 S at 2.30 Å. At a charge of 0, with two unpaired electrons and 95% of the atoms' spin on one Co, it has 4 S at 2.28 Å, where Cu had 4 S at 2.30 Å.", "In HSE06 some of the charge is in a band at a charge of +2, so that state is left out."]}, "run_times": {"this_property": ["Our DFT code, r²SCAN single point (6 atoms, 72 k-points): 6 s on 4 vCPUs (AMD EPYC).", "Our DFT code, HSE06 single point (6 atoms, 147 k-points): 26 s on 16 vCPUs (AMD EPYC).", "Our DFT code, r²SCAN single point with band energies (6 atoms, 144 k-points, bands at 4 k-points): 7 s on 4 vCPUs (AMD EPYC).", "Our DFT code, r²SCAN DFPT permittivity and Born charges with their ground state (6 atoms, 64 k-points): 2.8 min on 4 vCPUs (AMD EPYC).", "Our DFT code, r²SCAN DFPT Γ-point phonons with their ground state (6 atoms, 64 k-points): 12 min on 4 vCPUs (AMD EPYC).", "pydefect, finite-size charge corrections, 51 runs: 1 to 3 s each on 4 vCPUs (AMD EPYC), summing to 1.9 min.", "Our DFT code, HSE06 single point of the perfect supercell for the step to the valence-band top (54 atoms, 1 k-point): 12 s on 16 vCPUs (Intel Xeon).", "Our DFT code, HSE06 single point with band edges for the step to the valence-band top (6 atoms, 147 k-points): 10 s on 16 vCPUs (Intel Xeon).", "Its runs, timed or not, include those on the perfect crystal, and the semilocal search for the defect's structures."]}}